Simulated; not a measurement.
{"formula": "AuSn", "space_group": "P6_3/mmc", "property": "relaxed structure and ground state", "method": {"name": "revPBE+D3", "program": "dft", "in_general": "The crystal is relaxed with density functional theory in a plane-wave PAW code, using revPBE+D3, with spin. That is revPBE, a GGA functional, with the D3(BJ) correction for dispersion forces. DFT starts from a learned potential's guess (PET-MAD or PET-OMat) where that lies near the starting structure, and from the starting structure too where the guess goes far. A few collinear magnetic orders are tried wherever a moment survives, and the relaxation keeps the starting symmetry unless such an order lowers it. All this is at 0 K, for perfectly ordered crystals, without zero-point energy, spin–orbit coupling or a Hubbard U."}, "structure": {"cell": {"a": 4.311, "c": 5.586}, "sites": [["Au", "2a", 0, 0, 0], ["Sn", "2c", "1/3", "2/3", 0.25]], "relaxed_in": "revPBE+D3", "starting_structure": "a measured one from the Crystallography Open Database", "before_relaxation": {"space_group": "P6_3/mmc", "cell": {"a": 4.323, "c": 5.523}, "sites": [["Au", "2a", 0, 0, 0], ["Sn", "2c", "1/3", "2/3", 0.25]]}}, "values": {"volume_Å3_per_atom": 22.47, "density_g_per_cm3": 11.66, "formation_energy_eV_per_atom": -0.121, "band_gap_eV": 0.0, "magnetic_order": "none"}, "measured": ["Measured at an unlisted temperature: a = 4.323 Å and c = 5.523 Å (Zeitschrift für Physikalische Chemie, Abteilung B: Chemie der Elementarprozesse, Aufbau der Materie 14, 91, 1931; COD 1510301). Cells that old were often given in kX units, and so may be 0.2% too short. The relaxed volume is 0.6% larger."], "notes_on_the_results": {"notes": ["Relaxed AuSn: space group P6_3/mmc, 4 atoms in the primitive cell, 22.47 Å³ per atom, 11.66 g/cm³", "Neighbours: Au has 2 Au at 2.79 Å and 6 Sn at 2.85 Å. Sn has 6 Au at 2.85 Å. The shortest Sn–Sn distance is 3.74 Å.", "Formation energy: −0.121 eV per atom, from fcc Au (space group Fm-3m) and white Sn (space group I4_1/amd; revPBE+D3 puts this form 96 meV per atom lower than grey Sn).", "Magnetism: no moments. No lower state came from starting with parallel spins.", "Band gap (revPBE+D3): none, so it is a metal. The density of states at the Fermi level, averaged over about 0.1 eV, is 0.33 per eV per atom."]}, "run_times": {"this_calculation": ["revPBE+D3 single point, 4 runs (4 atoms): from 5 s (108 k-points, spin-polarised) to 6 s (448 k-points, spin-polarised, light settings) on 4 vCPUs (AMD EPYC), summing to 21 s.", "revPBE+D3 relaxation, 2 runs (4 atoms): 7 s (567 k-points, 5 steps) and 19 s (3,072 k-points, 6 steps) on 4 vCPUs (AMD EPYC).", "revPBE+D3 single point with band energies (4 atoms, 567 k-points, bands at 201 k-points): 9 s on 4 vCPUs (AMD EPYC).", "s-dftd3, D3 dispersion energies at several volumes (4 atoms): 1 s on 4 vCPUs (Intel Xeon).", "Together these used 3.8 vCPU-minutes."]}}